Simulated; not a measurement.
{"formula": "BiMnO4", "space_group": "P2/c", "property": "band gap and magnetic moments under pressure", "method": {"name": "r²SCAN+U (U = 1.7 eV on Mn), from cells of slightly less and more volume with the shape and atoms relaxed, at 0 K", "program": "dft", "known_error": "In our tests of r²SCAN on nine mostly stiff crystals without moments, the gap's dE/d ln V was on average 1.0 eV from the measured one and its dE/dP 7 meV per GPa, though a soft crystal's error per GPa can be many times that, and those tests say nothing of a magnet's slopes."}, "notes": ["The slopes leave out spin–orbit coupling, which can change them.", "The remaining notes are on the crystal's structure and ground state.", "In our tests on oxides, the gap in r²SCAN with a U missed measured ones by 0.5 eV on average, and was about as often too wide as too narrow.", "r²SCAN+U can choose the wrong magnetic order, or give one to a crystal that really has none."], "caution": "Some of these results are doubtful; see the notes after them.", "values": {"gap_slope_with_pressure_meV_per_GPa": -15.7, "gap_slope_with_log_volume_eV": 1.76, "least_direct_gap_slope_with_log_volume_eV": 1.41, "log_moment_slope_with_log_volume": 0.29, "hydrostatic_bulk_modulus_GPa": 112}, "structure": {"cell": {"a": 5.718, "b": 8.538, "c": 6.815, "beta": 112.69}, "sites": [["Bi", "2e", 0, 0.1255, 0.25], ["Bi", "2f", 0.5, 0.3696, 0.25], ["Mn", "2e", 0, 0.7554, 0.25], ["Mn", "2f", 0.5, 0.7788, 0.25], ["O", "4g", 0.1338, 0.2524, 0.0506], ["O", "4g", 0.2119, 0.0805, 0.7283], ["O", "4g", 0.2767, 0.3723, 0.7696], ["O", "4g", 0.3603, 0.2174, 0.4498]], "relaxed_in": "r²SCAN+U (U = 1.7 eV on Mn)", "starting_structure": "a calculated one from the Alexandria database"}, "ground_state": {"method": "r²SCAN+U", "program": "dft", "energy_above_hull_meV_per_atom": 100, "band_gap_eV": 0.61, "band_gap_with_spin_orbit_eV": 0.59, "magnetic_order": "antiferromagnetic"}, "notes_on_the_results": {"notes": ["With 2% less and more volume (steps of 0.02 in ln V), and the shape and atoms relaxed, in the same magnetic order, the pressure changes by +2.47 and −2.01 GPa, which is a bulk modulus of 112 GPa. Each 1% of volume changes a by 0.16%, b by 0.59% and c by 0.26%, and the angles too.", "The r²SCAN+U gap changes by −34 meV when squeezed and by +36 meV when stretched, so dE/d ln V is 1.76 eV and dE/dP is −15.7 meV per GPa.", "The least direct gap changes by −27 meV when squeezed and by +29 meV when stretched, so its dE/d ln V is 1.41 eV and its dE/dP is −12.5 meV per GPa.", "The integral of the spin density's size, which is 0.56 μB per atom, changes by −0.59% when squeezed and by +0.55% when stretched, so d ln m/d ln V is 0.29.", "Its elastic constants didn't settle whether the structure is mechanically stable, and these results are for it with its symmetry kept.", "The remaining notes are on the crystal's structure and ground state.", "The crystal's relaxation began in space group C2/c with 12 atoms in the primitive cell, and didn't keep that symmetry.", "The ground state's band edges weren't searched for again with spin–orbit coupling, so its gap with that may be too wide."]}, "run_times": {"this_property": ["r²SCAN+U relaxation in a fixed cell, 9 runs (48 atoms, 84 k-points, spin-polarised): from 2.1 min to 5.0 min (both of those: 7 steps) on 16 vCPUs, summing to 32 min.", "r²SCAN+U single point with band energies, 3 runs (48 atoms, 84 k-points, spin-polarised): from 55 s (bands at 31 k-points) to 3.2 min (bands at 32 k-points) on 16 vCPUs, summing to 5.8 min.", "Together these used 10 vCPU-hours."]}}